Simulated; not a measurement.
{"material": "amorphous Pr₀.₆La₀.₄O₁.₀₉N₀.₂₇ on 4H-SiC", "family": "amorphous insulators on GaN and silicon carbide", "design": {"channel": "4H-SiC", "host": "Pr", "guest": "La", "share": 0.4, "nitrogen": 0.2}, "what": "one cell of amorphous Pr₀.₆La₀.₄O₁.₀₉N₀.₂₇", "formula": "La15Pr23N10O42", "method": "Quenched from the melt with the learned potential PET-MAD, which also gave the vibrations, and relaxed with its cell in r²SCAN (our DFT code). The gap with vibrations is from one snapshot, so its difference from the gap at rest is noisy. A gap is at Γ. It passes over one filled level for every 20 anions, and up to as many empty ones that are spread over fewer than ten atoms. The optical permittivity is from r²SCAN in VASP.", "check_against_measurements": {"summary": "Barriers for holes were compared with 18 photoemission values from three groups, mostly of simple oxides on GaN. A change of insulator within one group's values was 0.63 eV off, against 1.03 eV for predicting no change, but among the metal oxides alone it was hardly better than predicting no change. Barriers for electrons failed the same check (1.6 eV off, no better than no change), and oxynitrides, the interface's own dipole and the other properties are unchecked.", "properties": {"barrier for holes": {"bar": "missed, with an error in a change of 0.63 eV, where 0.5 was allowed and predicting no change gives 1.03", "least_change_taken_as_resolved": "0.65 eV"}}, "failed": {"barrier for electrons": "an error in a change of 1.63 eV, against a bar of 0.50 and 1.60 for predicting no change"}}, "known_limit": "Against 12 measured cases on GaN and SiC, ten of this method's conduction edges were within about 0.8 eV, as often high as low. MgO's was about 3 eV too low, and that of an oxide of Al and Ti 1.5 eV too high. So a change in the barrier for electrons between insulators was no better than predicting none. Where our DFT code holds a lanthanide's 4f shell in the core, it uses pslibrary's PAW files with an added f projector. That projector was set by agreement with VASP, so a repeat in VASP isn't wholly independent.", "caveats": ["The learned potential treated Pr as La. DFT has Pr with its 4f shell in the core, so the edges leave out any 4f levels.", "By our own rule, a cell is partly crystallised if its cations' strongest Bragg peak is over half a perfect crystal's. Glassy ones have 0.15 to 0.4 of it, and some lie between.", "The hybrid's gaps of these glasses can miss those of real films by about 2 eV either way. Silica's is 9.9 eV against a measured 8.9 (Afanas'ev and Stesmans, 2000), and MgO's barriers on GaN are 2.3 eV for holes and 0.1 for electrons, against a measured 1.2 and 2.8 (Supardan and colleagues, 2019)."], "quench_ps": 14.1, "partly_crystallised": true, "density_g_cm3": 6.14, "optical_permittivity_zz": 4.922, "gap_ev": {"r2scan": 2.473, "hse06": 3.203, "dielectric_dependent_pbe0": 3.583, "dielectric_dependent_pbe0_with_vibrations": 3.452}, "cations": {"La": {"anions_around": 5.667, "median_bond_angstrom": 2.454}, "Pr": {"anions_around": 5.87, "median_bond_angstrom": 2.43}}, "largest_force_left_ev_angstrom": 0.118, "structure_from_learned_potential": {"lattice_angstrom": [[11.941, 0.0, 0.0], [0.0, 11.941, 0.0], [0.0, 0.0, 11.941]], "sites_fractional": [["O", 0.3707, 0.4635, 0.1562], ["La", 0.4042, 0.5115, 0.9725], ["Pr", 0.0719, 0.3167, 0.4968], ["O", 0.8568, 0.4689, 0.314], ["Pr", 0.4511, 0.2375, 0.5027], ["Pr", 0.9584, 0.6423, 0.3858], ["N", 0.2926, 0.6408, 0.3248], ["O", 0.5663, 0.3886, 0.5824], ["La", 0.7002, 0.446, 0.449], ["Pr", 0.2377, 0.727, 0.7758], ["Pr", 0.9941, 0.9446, 0.511], ["Pr", 0.7132, 0.1135, 0.3536], ["N", 0.0691, 0.526, 0.505], ["N", 0.1078, 0.3088, 0.3071], ["Pr", 0.5213, 0.3314, 0.2056], ["Pr", 0.748, 0.5635, 0.1738], ["O", 0.046, 0.6856, 0.816], ["La", 0.1501, 0.2745, 0.9915], ["N", 0.8022, 0.5266, 0.7793], ["O", 0.0748, 0.6475, 0.2236], ["O", 0.3521, 0.7931, 0.5943], ["O", 0.1448, 0.1355, 0.8467], ["La", 0.9425, 0.328, 0.1998], ["O", 0.2789, 0.9105, 0.8038], ["O", 0.9489, 0.2606, 0.968], ["Pr", 0.7611, 0.1698, 0.0022], ["La", 0.777, 0.7292, 0.6798], ["O", 0.6211, 0.2833, 0.3696], ["O", 0.32, 0.0765, 0.4956], ["Pr", 0.185, 0.8166, 0.2722], ["O", 0.6307, 0.8451, 0.6074], ["La", 0.4686, 0.6527, 0.2515], ["La", 0.6945, 0.0295, 0.6706], ["O", 0.5991, 0.5117, 0.2986], ["La", 0.9821, 0.0171, 0.1642], ["O", 0.3304, 0.5721, 0.6903], ["N", 0.8232, 0.6977, 0.9999], ["La", 0.0808, 0.6637, 0.0305], ["O", 0.5627, 0.4219, 0.8692], ["O", 0.7916, 0.4084, 0.0658], ["O", 0.2671, 0.6555, 0.9538], ["N", 0.0748, 0.86, 0.0549], ["Pr", 0.6635, 0.6009, 0.9091], ["Pr", 0.9181, 0.4508, 0.9338], ["O", 0.7724, 0.2006, 0.7972], ["O", 0.5652, 0.5946, 0.0782], ["N", 0.572, 0.0411, 0.8149], ["O", 0.6913, 0.6213, 0.5389], ["O", 0.1108, 0.776, 0.4455], ["Pr", 0.4834, 0.8904, 0.8698], ["O", 0.3904, 0.0447, 0.9851], ["Pr", 0.2816, 0.3835, 0.7188], ["La", 0.9236, 0.8439, 0.9033], ["O", 0.0795, 0.3843, 0.7839], ["O", 0.3813, 0.2146, 0.7075], ["O", 0.7924, 0.7304, 0.2695], ["O", 0.8458, 0.9076, 0.7363], ["O", 0.0708, 0.4522, 0.0734], ["O", 0.3207, 0.3454, 0.9172], ["La", 0.971, 0.2052, 0.7516], ["Pr", 0.6948, 0.3678, 0.7271], ["O", 0.5206, 0.7477, 0.4127], ["O", 0.638, 0.9521, 0.2741], ["Pr", 0.4779, 0.1986, 0.8912], ["La", 0.2055, 0.9912, 0.9728], ["La", 0.982, 0.5206, 0.6804], ["La", 0.2363, 0.6384, 0.5063], ["N", 0.0634, 0.1173, 0.5992], ["Pr", 0.4376, 0.9263, 0.4669], ["O", 0.3427, 0.9357, 0.2843], ["O", 0.8134, 0.9952, 0.4667], ["O", 0.8429, 0.1622, 0.2016], ["Pr", 0.2211, 0.1331, 0.3097], ["O", 0.2644, 0.3343, 0.5351], ["O", 0.8315, 0.9784, 0.0232], ["Pr", 0.4767, 0.0293, 0.159], ["O", 0.4065, 0.1967, 0.2851], ["N", 0.141, 0.1191, 0.118], ["Pr", 0.7077, 0.8179, 0.4228], ["N", 0.5792, 0.1899, 0.0791], ["La", 0.5067, 0.6657, 0.6069], ["O", 0.573, 0.077, 0.5065], ["Pr", 0.198, 0.4816, 0.2469], ["O", 0.8817, 0.7633, 0.5232], ["O", 0.8913, 0.3489, 0.6176], ["Pr", 0.2435, 0.0735, 0.6754], ["O", 0.5628, 0.7101, 0.7896], ["O", 0.0743, 0.9824, 0.332], ["Pr", 0.7207, 0.8472, 0.1159], ["O", 0.5448, 0.8648, 0.0551]]}, "structure_after_r2scan": {"lattice_angstrom": [[12.093, 0.033, -0.018], [0.033, 11.095, 0.707], [-0.018, 0.707, 12.415]], "sites_fractional": [["O", 0.3479, 0.4286, 0.1036], ["La", 0.4088, 0.5028, 0.9355], ["Pr", 0.1522, 0.3405, 0.452], ["O", 0.8665, 0.4808, 0.3211], ["Pr", 0.4667, 0.2449, 0.5362], ["Pr", 0.973, 0.6551, 0.3614], ["N", 0.2924, 0.6573, 0.2895], ["O", 0.6061, 0.2185, 0.6735], ["La", 0.7221, 0.4324, 0.4578], ["Pr", 0.2242, 0.7118, 0.7778], ["Pr", 0.9849, 0.9505, 0.4762], ["Pr", 0.6838, 0.1112, 0.3354], ["N", 0.0893, 0.524, 0.4868], ["N", 0.1465, 0.3365, 0.2621], ["Pr", 0.4934, 0.3442, 0.2172], ["Pr", 0.7459, 0.5787, 0.1899], ["O", 0.0357, 0.7009, 0.733], ["La", 0.2262, 0.2624, 0.0749], ["N", 0.823, 0.545, 0.8032], ["O", 0.0546, 0.6993, 0.1856], ["O", 0.3096, 0.8206, 0.6026], ["O", 0.146, 0.1338, 0.773], ["La", 0.9584, 0.3562, 0.2014], ["O", 0.2923, 0.8941, 0.819], ["O", 0.023, 0.2444, 0.0504], ["Pr", 0.7254, 0.2429, 0.0503], ["La", 0.8431, 0.7502, 0.708], ["O", 0.6005, 0.3024, 0.3848], ["O", 0.333, 0.1065, 0.4824], ["Pr", 0.1786, 0.8456, 0.2421], ["O", 0.6566, 0.7994, 0.6257], ["La", 0.4756, 0.7004, 0.2706], ["La", 0.6759, 0.0186, 0.6484], ["O", 0.6425, 0.596, 0.3472], ["La", 0.9806, 0.0535, 0.131], ["O", 0.3343, 0.5483, 0.7348], ["N", 0.7786, 0.7312, 0.0276], ["La", 0.9764, 0.7183, 0.012], ["O", 0.6045, 0.3534, 0.9004], ["O", 0.8134, 0.4322, 0.0611], ["O", 0.2678, 0.6408, 0.9605], ["N", 0.0058, 0.9267, 0.9752], ["Pr", 0.69, 0.5751, 0.9384], ["Pr", 0.9602, 0.4003, 0.9161], ["O", 0.8439, 0.2226, 0.855], ["O", 0.5797, 0.5184, 0.1147], ["N", 0.6196, 0.9903, 0.8406], ["O", 0.6253, 0.495, 0.604], ["O", 0.1114, 0.7879, 0.4198], ["Pr", 0.4797, 0.8583, 0.9131], ["O", 0.3999, 0.0402, 0.9677], ["Pr", 0.256, 0.3463, 0.7292], ["La", 0.8275, 0.0017, 0.89], ["O", 0.0653, 0.3772, 0.7556], ["O", 0.3724, 0.1771, 0.7013], ["O", 0.8094, 0.7635, 0.2742], ["O", 0.8695, 0.9802, 0.7004], ["O", 0.048, 0.5042, 0.0432], ["O", 0.3316, 0.3132, 0.8997], ["La", 0.9794, 0.1808, 0.6864], ["Pr", 0.7212, 0.3657, 0.7432], ["O", 0.4747, 0.713, 0.465], ["O", 0.5926, 0.9129, 0.3088], ["Pr", 0.4975, 0.177, 0.846], ["La", 0.1931, 0.0089, 0.9336], ["La", 0.9783, 0.524, 0.6362], ["La", 0.2562, 0.6463, 0.4803], ["N", 0.0827, 0.1208, 0.5355], ["Pr", 0.4359, 0.9218, 0.4638], ["O", 0.3384, 0.9317, 0.309], ["O", 0.796, 0.9719, 0.4529], ["O", 0.8356, 0.1958, 0.2244], ["Pr", 0.2145, 0.116, 0.3279], ["O", 0.3154, 0.3898, 0.5351], ["O", 0.7909, 0.0415, 0.0628], ["Pr", 0.4349, 0.0305, 0.1539], ["O", 0.3549, 0.2008, 0.2206], ["N", 0.1983, 0.0476, 0.1237], ["Pr", 0.7027, 0.7808, 0.436], ["N", 0.5838, 0.1751, 0.1639], ["La", 0.5126, 0.6441, 0.6533], ["O", 0.5658, 0.0635, 0.4984], ["Pr", 0.2047, 0.547, 0.1543], ["O", 0.8717, 0.6976, 0.5279], ["O", 0.8599, 0.3537, 0.6037], ["Pr", 0.248, 0.0309, 0.6472], ["O", 0.5297, 0.6632, 0.847], ["O", 0.0485, 0.0023, 0.3065], ["Pr", 0.7012, 0.8766, 0.1392], ["O", 0.5133, 0.8329, 0.103]]}, "run_times": ["r²SCAN and HSE06 on the channel's crystal in our DFT code (8 atoms): 8 s on 16 vCPUs (Intel Xeon).", "melt, quench and vibrations of the glass with PET-MAD, 6 runs (90 atoms): 618 to 2,422 s each on 4 vCPUs (AMD EPYC, Intel Xeon).", "r²SCAN relaxation of the glass in our DFT code, 6 runs (90 atoms): 426 to 1,039 s each on 16 vCPUs (Intel Xeon).", "levels of the glass in our DFT code, once with HSE06 and twice with dielectric-dependent PBE0, 6 runs (90 atoms): 264 to 1,221 s each on 16 vCPUs (AMD EPYC, Intel Xeon).", "melt and quench of the insulator on the channel with PET-MAD, 10 runs (266 atoms): 526 to 1,478 s each on 16 vCPUs (AMD EPYC, Intel Xeon).", "r²SCAN relaxation of the stack in our DFT code, 10 runs (362 atoms): 321 to 857 s each on 16 vCPUs (AMD EPYC, Intel Xeon)."]}